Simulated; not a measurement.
{"material": "amorphous Si₇₅B₂₅ oxynitride with 50% N", "family": "silicate glasses and oxynitrides", "design": {"base": "Si", "second": "B", "second_percent": 25, "third": null, "third_percent": 0, "fourth": null, "fourth_percent": 0, "nitrogen": 50}, "nominal_atomic_percent": {"B": 10.0, "N": 30.0, "O": 30.0, "Si": 30.0}, "method": "The learned potential PET-MAD-S 1.6 cooled 6 melts of about 100 atoms (starting temperature 3700 to 4300 K) at 100 to 120 K/ps, with its pressure corrected to DFT's, to 45% of their starting temperature, and then to 300 K in a few ps. r²SCAN+rVV10 then relaxed each glass's atoms and volume at 0 K. Springs kept the hot anions from pairing. So fast a quench leaves more disorder than a real glass has, and the composition may really crystallise or unmix. VASP then calculated the cells in r²SCAN+rVV10 at one k-point, without spin. A cell counts as relaxed if no force is over 0.15 eV/Å. A learned potential proposes how the ions follow a strain or a field, and directions in which it slides are pinned. That can leave one cell's modulus a fifth too high. The moduli are Voigt's averages, an upper bound. Neighbours are counted within 1.32 times the cation's usual distance to its three nearest anions, and their means are over the cations. The mean bond length averages each kind of bond's median. The formation energy is from the elements' crystals and molecules, whose runs had their own cutoff and k-meshes, with no correction. The electrons' responses are plain r²SCAN's. The spectrum is of independent electrons on a finer mesh, with the empty bands raised by HSE06's shift. Tauc's line is fitted where α is 30,000 to 200,000 per cm, and no gap is given where it ends well below the cells' lowest transitions. The index is at 633 nm, from ε∞ in a finite field, with that spectrum's dispersion.", "check_against_measurements": {"summary": "Against measurements on dense films and bulk glasses of oxides and oxynitrides, this method's mean error, and its root-mean-square error in a change, were: density 1% low and 5% (45 cases); Young's modulus 18% low and 21% (29 cases); index 1% high and 3% (34 cases); dielectric constant κ 3% low and 37% (76 cases); Tauc gap 13% low and 23% (31 cases, and 1 with no value). Over amorphous materials of all sorts, they were 1% high and 2% for 50 bond lengths, and 1% high and 13% for 53 coordination numbers. No formation energy or thermal conductivity was compared.", "properties": {"density": {"bar": "met", "least_change_taken_as_resolved": "12%"}, "Young's modulus": {"bar": "missed, with an error in a change of 21% (23% among films), against a bar of 11% and 64% for predicting no change", "least_change_taken_as_resolved": "26%"}, "refractive index": {"bar": "missed, with an error in a change of 4.1% among films, against a bar of 3.5% and 19% for predicting no change", "least_change_taken_as_resolved": "7%"}, "dielectric constant κ": {"bar": "missed, with an error in a change of 37% (45% among films), against a bar of 15% and 90% for predicting no change", "least_change_taken_as_resolved": "57%"}, "Tauc gap": {"bar": "missed, with an error in a change of 23%, against a bar of 9% and 39% for predicting no change", "least_change_taken_as_resolved": "26%"}, "mean bond length": {"bar": "missed, with an error in a change of 2.7% among films, against a bar of 2% and 22% for predicting no change", "least_change_taken_as_resolved": "4%"}, "mean coordination number": {"bar": "missed, with an error in a change of 13% (15% among films), against a bar of 10% and 69% for predicting no change", "least_change_taken_as_resolved": "17%"}}}, "caution": "Some of these results are doubtful; see the notes after them.", "density_g_per_cm3": {"mean": 2.62, "standard_error": 0.06, "cells": 6}, "youngs_modulus_gpa": {"mean": 146.667, "standard_error": 8.341, "cells": 6}, "refractive_index": {"mean": 1.742, "standard_error": 0.02, "cells": 4}, "static_dielectric_constant": {"mean": 5.676, "standard_error": 0.231, "cells": 4}, "tauc_gap_ev": {"mean": 5.099, "standard_error": 0.098, "cells": 4}, "mean_coordination": {"mean": 3.754, "standard_error": 0.014, "cells": 6}, "mean_bond_length_angstrom": {"mean": 1.64, "standard_error": 0.001, "cells": 6}, "formation_energy_ev_per_atom": {"mean": -1.837, "standard_error": 0.008, "cells": 6}, "reuss_lower_bound_on_youngs_modulus_gpa": 135.952, "neighbours": {"B": {"N": {"number": 1.933, "median_distance_angstrom": 1.454}, "O": {"number": 1.0, "median_distance_angstrom": 1.381}}, "N": {"B": {"number": 0.644, "median_distance_angstrom": 1.454}, "Si": {"number": 2.306, "median_distance_angstrom": 1.737}}, "O": {"B": {"number": 0.333, "median_distance_angstrom": 1.381}, "Si": {"number": 1.722, "median_distance_angstrom": 1.632}}, "Si": {"N": {"number": 2.306, "median_distance_angstrom": 1.737}, "O": {"number": 1.722, "median_distance_angstrom": 1.632}}}, "spectrum": {"note": "Near and below the gap it includes the defect states that so fast a quench leaves.", "photon_energy_ev": [4.1, 4.6, 5.1, 5.6, 6.1, 6.6, 7.1, 7.6, 8.1], "epsilon_2": [0.001, 0.014, 0.039, 0.22, 0.3, 0.637, 0.981, 1.318, 1.683]}, "notes_on_the_results": {"known_limit": "Over the 6 cells of amorphous Si₇₅B₂₅ oxynitride with 50% N, 5 of the 60 B atoms have only two neighbours. The learned potential's fast quench often leaves such atoms, so boron's coordination here, and the properties that depend on it, needn't be a real glass's.", "remarks": ["HSE06's highest filled and lowest empty levels at Γ, which may be a defect's, lie 4.81, 5.00, 4.20, 3.89 eV apart in the cells. It puts the six levels on each side of the gap 0.94 eV further apart, on average, than r²SCAN does.", "Tauc's line is fitted to the cells' mean r²SCAN spectrum of independent electrons, raised by that much, where α is 30,000 to 200,000 cm⁻¹. α first reaches 10,000 cm⁻¹ at 5.40 eV and 100,000 cm⁻¹ at 6.60 eV.", "The cells' own indices are 1.781, 1.684, 1.754, 1.746, and those cells' mean density is 2.557 g/cm³."]}, "run_times": ["melt and quench on the learned potential PET-MAD-S 1.6 (with VASP's single points, to correct its pressure), 4 runs (100 atoms): 4,606 to 8,856 s each on 4 vCPUs (AMD EPYC, Intel Xeon).", "r²SCAN+rVV10 relaxation in VASP, 6 runs (100 atoms): 259 to 733 s each on 16 vCPUs (AMD EPYC, Intel Xeon).", "r²SCAN response to a field in VASP, 4 runs (100 atoms): 378 to 1,490 s each on 16 vCPUs (AMD EPYC, Intel Xeon).", "r²SCAN+rVV10 force constants in VASP, 4 runs (100 atoms): 385 to 553 s each on 16 vCPUs (AMD EPYC, Intel Xeon).", "r²SCAN+rVV10 elastic constants in VASP, 6 runs (100 atoms): 473 to 1,357 s each on 16 vCPUs (AMD EPYC, Intel Xeon).", "HSE06 levels in VASP, 4 runs (100 atoms): 95 to 136 s each on 16 vCPUs (AMD EPYC).", "r²SCAN optical spectrum in VASP, 4 runs (100 atoms): 308 to 570 s each on 16 vCPUs (AMD EPYC, Intel Xeon).", "melt and quench on the learned potential PET-MAD-S 1.6, 2 runs (100 atoms): 6,981 to 7,283 s each on 4 vCPUs (AMD EPYC)."]}